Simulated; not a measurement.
{"formula": "Y2Mn2O7", "space_group": "Fd-3m", "property": "Bader charges", "method": {"name": "r²SCAN+U (U = 1.7 eV on Mn), with Bader's analysis of the density", "program": "our DFT code", "known_error": "In our tests on over 100 crystals, our DFT code's and VASP's mean charges of an element differed by 0.01 e in the median, and by about 0.3 e at most, in perchlorates, where our DFT code's match a calculation with all the electrons."}, "notes": ["Sites are numbered by element in the order of the structure's list, and are given only where an element's atoms differ by 0.05 e or more.", "A Bader charge is not an oxidation state: in a salt it's usually smaller, and in an alloy it also counts how the atoms share the space.", "Our own script averages the atoms' charges, and gives any maximum of the density on a bond between two like atoms of a non-metal or metalloid to those atoms.", "The remaining notes are on the crystal's structure and ground state.", "In our tests on oxides, the gap in r²SCAN with a U missed measured ones by 0.5 eV on average, and was about as often too wide as too narrow.", "r²SCAN+U can choose the wrong magnetic order, or give one to a crystal that really has none."], "structure": {"origin_choice": 2, "cell": {"a": 9.914}, "sites": [["Y", "16c", 0, 0, 0], ["Mn", "16d", 0.5, 0.5, 0.5], ["O", "8a", 0.125, 0.125, 0.125], ["O", "48f", 0.4219, 0.125, 0.125]], "relaxed_in": "r²SCAN+U (U = 1.7 eV on Mn)", "starting_structure": "a measured one from the Crystallography Open Database"}, "values": {"mean_charges_e": {"Y": 2.25, "Mn": 2.04, "O": -1.23}, "charges_of_unlike_sites_e": {"O1": -1.44, "O2": -1.19}, "mean_basin_volumes_Å3": {"Y": 11.8, "Mn": 6.8, "O": 12.1}}, "ground_state": {"method": "r²SCAN+U", "program": "our DFT code", "energy_above_hull_meV_per_atom": 0, "magnetic_order": "ferromagnetic"}, "run_times": {"this_property": ["Our DFT code, r²SCAN+U single point with Bader charges (22 atoms, 6×6×6 k-mesh, spin-polarised): 67 s on 4 vCPUs (Intel Xeon)."]}}